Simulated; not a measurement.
{"formula": "Ca7Sn3O2", "space_group": "Cmmm", "property": "electric field gradients and quadrupole couplings", "method": {"name": "r²SCAN", "program": "dft", "known_error": "In our tests on 74 crystals, 83 quadrupole couplings of various elements lay typically 10% from the measured ones, and within 25% four times in five, though small ones can be far off."}, "notes": ["The gradients are for atoms at rest. Vzz is the tensor's principal value of largest size. A coupling is the size of eQVzz/h, for the isotope's tabulated quadrupole moment Q (Stone, IAEA, INDC(NDS)-0833, 2021). A site's number counts its element's sites in the structure's order.", "Spin–orbit coupling is left out, which can move the gradients at and beside Sn. In our tests it moved some heavy elements' by next to nothing, and Bi's in Bi₂Se₃ by over half."], "caution": "Some of these results are doubtful; see the notes after them.", "structure": {"cell": {"a": 4.835, "b": 24.524, "c": 4.754}, "sites": [["Ca", "2a", 0, 0, 0], ["Ca", "4i", 0, 0.1991, 0], ["Ca", "4i", 0, 0.4003, 0], ["Ca", "4j", 0, 0.0967, 0.5], ["Sn", "2c", 0.5, 0, 0.5], ["Sn", "4j", 0, 0.3062, 0.5], ["O", "4i", 0, 0.098, 0]], "relaxed_in": "r²SCAN", "starting_structure": "a calculated one from the Alexandria database"}, "values": {"sites": {"Ca1": {"Vzz_1e21_V_per_m2": -3.13, "asymmetry": 0.13, "isotope": "43Ca", "quadrupole_coupling_size_MHz": 3.09, "highest_NQR_line_MHz": 0.662}, "Ca2": {"Vzz_1e21_V_per_m2": 0.59, "asymmetry": 0.03, "isotope": "43Ca", "quadrupole_coupling_size_MHz": 0.585, "highest_NQR_line_MHz": 0.125}, "Ca3": {"Vzz_1e21_V_per_m2": -3.13, "asymmetry": 0.0, "isotope": "43Ca", "quadrupole_coupling_size_MHz": 3.09, "highest_NQR_line_MHz": 0.662}, "Ca4": {"Vzz_1e21_V_per_m2": -3.95, "asymmetry": 0.21, "isotope": "43Ca", "quadrupole_coupling_size_MHz": 3.9, "highest_NQR_line_MHz": 0.832}, "Sn1": {"Vzz_1e21_V_per_m2": 4.39, "asymmetry": 0.15}, "Sn2": {"Vzz_1e21_V_per_m2": 16.8, "asymmetry": 0.82}, "O": {"Vzz_1e21_V_per_m2": -0.92, "asymmetry": 0.5, "Vzz_axis": "along c (towards a neighbouring Ca)", "isotope": "17O", "quadrupole_coupling_size_MHz": 0.571, "highest_NQR_line_MHz": 0.164}}}, "ground_state": {"method": "r²SCAN", "program": "dft", "energy_above_hull_meV_per_atom": 90, "magnetic_order": "none"}, "notes_on_the_results": {"notes": ["By Löwdin's projections, O's p orbital along the axis of Vzz holds 1.70 electrons, and the two across it 1.68 each on average. These counts move charge from anions to cations, so they compare only between sites with like neighbours, and to about 0.03 electron. In our tests an imbalance of under 0.2 electron followed the gradient poorly.", "At Ca1, Ca2, Ca3, Ca4, Sn1 and Sn2, a coarser mesh of k-points may change the gradient by up to a quarter, or by 0.04 × 10²¹ V/m² where it is small.", "Where the asymmetry is near 1, Vzz's sign and axis say little."]}, "run_times": {"this_property": ["r²SCAN single point with electric field gradients, 2 runs (12 atoms): 9 s (360 k-points) and 17 s (704 k-points) on 16 vCPUs (AMD EPYC).", "r²SCAN single point (12 atoms, 360 k-points): 15 s on 16 vCPUs (AMD EPYC).", "Together these used 11 vCPU-minutes."]}}